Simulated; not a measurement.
{"formula": "UVSe3", "space_group": "Pnma", "property": "refractive index and optical absorption", "method": {"name": "r²SCAN by independent particles, moved to HSE06's gap, without excitons, local fields, phonons or spin–orbit coupling", "program": "dft", "known_error": "We have no test on magnets, and in our tests on 54 other crystals with direct gaps over 1.2 eV, it missed the refractive index measured below the gap by 3% on average."}, "notes": ["Spin–orbit coupling, which is left out, splits a partly filled f shell, and may change the gap and this spectrum markedly.", "HSE06 can open a false gap in a magnetic chalcogenide, pnictide or intermetallic compound of V, Cr, Fe, Co or Ni that is really a metal, or make a real gap far too wide: in one of our tests three times the measured one.", "The onsets share the error of HSE06's gap. We have no test on such magnets, and in our tests on four magnetic dioxides of actinides HSE06 missed the measured gap by 0.3 eV on average.", "Coordinates of k are in the reciprocal axes of the conventional cell.", "The remaining notes are on the crystal's structure and ground state.", "A partly filled 5f shell has several states in r²SCAN, and a calculation can end in one that is up to 0.1 eV per atom above the lowest, with another gap and another ranking of the magnetic orders.", "The ground state's moments on uranium are the spins alone, without the orbital moments that spin–orbit coupling brings. The real moments on uranium, and their order, may be quite different, or they may vanish.", "r²SCAN puts the filled 5f levels of uranium too high and the empty ones too low, so the real gap may be much wider than r²SCAN's.", "r²SCAN can choose the wrong magnetic order, or give one to a crystal that really has none."], "caution": "Some of these results are doubtful; see the notes after them.", "structure": {"cell": {"a": 7.319, "b": 9.52, "c": 6.495}, "sites": [["U", "4c", 0.1188, 0.25, 0.4462], ["V", "4a", 0, 0, 0], ["Se", "4c", 0.4622, 0.25, 0.6447], ["Se", "8d", 0.1805, 0.5622, 0.6642]], "relaxed_in": "r²SCAN", "starting_structure": "a calculated one from the Materials Project"}, "values": {"refractive_index_at_long_wavelengths": 3.49, "electronic_permittivity": 12.2, "refractive_index_at_589_nm": 3.09, "refractive_index_at_589_nm_by_polarisation": {"along a": 2.72, "along b": 3.44, "along c": 3.09}, "birefringence_at_long_wavelengths": 0.27, "birefringence_at_589_nm": 0.717, "abbe_number": null, "onset_of_direct_absorption_at_1_per_μm_eV": 1.19, "onset_above_band_gap_eV": 0.03, "onset_of_direct_absorption_at_10_per_μm_eV": 1.39, "direct_absorption_at_589_nm_per_μm": 26, "efficiency_of_an_ideal_solar_cell_0.5_μm_thick_by_direct_absorption_percent": 32.0}, "ground_state": {"method": "r²SCAN", "program": "dft", "energy_above_hull_meV_per_atom": 0, "magnetic_order": "ferromagnetic"}, "notes_on_the_results": {"notes": ["Every transition is moved up by 0.97 eV, which makes the least direct gap 1.19 eV, as in HSE06. The band gap in HSE06 is 1.17 eV, and without phonons nothing is absorbed between the two.", "The transition across r²SCAN's least direct gap, at a point near k = (0.1, 0.27, 0), is weak: its Kane energy 2|p|²/m is 0.03 eV, as a mean over polarisations (0.00 along a, 0.00 along b and 0.09 along c). The first transition at that point whose mean Kane energy is 1 eV or more lies 2.19 eV higher.", "The polarisations' onsets lie close together: their spread, from where one reaches 1 per μm to where all do, is 0.08 eV.", "Up to 8 eV, the mean ε₂, smoothed by 0.1 eV, has peaks of 14 at 1.6 eV and 9.3 at 6.7 eV.", "Light of 589 nm lies above the direct gap, so the index there is the real part of a complex one, which we haven't tested and which can change fast with the wavelength. The mean index doesn't rise from 656 nm to 486, where it is 3.07 and 2.66, so it has no Abbe number.", "Sunlight (AM1.5G) offers 41.7 mA/cm² above the band gap of 1.17 eV, of which a film 500 nm thick on a mirror, with no reflection at its front, absorbs 39.9. With only the radiative loss of a perfect absorber with that gap, a film's efficiency would be 32.0%. That is as uncertain as the absorption near the edge.", "The shift exceeds the gap that it corrects, so the strength of the absorption near the edge is uncertain. Where that absorption is strong, the index is uncertain too, even at long wavelengths. In a magnet one shift for all transitions is crude, and those within an ion's own shell, which colour many such crystals, are missing. With uranium, spin–orbit coupling could lower the edge by anything from almost nothing to about 1.2 eV, and no value from this spectrum is corrected for that. If p, d or f levels of uranium form a band edge, spin–orbit coupling mixes them, which can brighten a weak or forbidden transition, though not one that parity forbids. r²SCAN misplaces the f levels of uranium, so the transitions from or to them are unreliable.", "The remaining notes are on the crystal's structure and ground state.", "The ground state's band edges weren't searched for again with spin–orbit coupling, so its gap with that may be too wide."]}, "run_times": {"this_property": ["HSE06 single point with band energies, 2 runs (20 atoms, 24 k-points, bands at 7 k-points, spin-polarised): 11 min each on 32 vCPUs (AMD EPYC).", "PBEsol+U single point, 2 runs (20 atoms, 8 k-points, spin-polarised): 33 to 39 s each on 4 vCPUs (AMD EPYC).", "PBEsol+U search for the lowest filling of the orbitals (20 atoms, 8 k-points, spin-polarised, light settings): 3.9 min on 4 vCPUs (AMD EPYC).", "r²SCAN single point with independent-particle optics, 2 runs (20 atoms, 90 k-points, spin-polarised): 1.8 min (1 k-point for the optics, 93 empty bands) and 27 min (153 empty bands, k·p interpolation between the k-points) on 16 vCPUs (AMD EPYC).", "Together these used 20 vCPU-hours."]}}